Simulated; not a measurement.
{"formula": "Mg3Al14O24", "space_group": "Cm", "property": "point defect", "of": {"defect": "Ni on Mg's site", "site": ["Mg", "2a", 0.1724, 0, 0.4174]}, "method": {"name": "r²SCAN supercell at one k-point, searched from several starting structures in PBEsol, relaxed in VASP, given its energies by single points in our DFT code, corrected for its size, and set against HSE06's band edges", "program": "VASP 6.6.1 for the supercells' structures, with our DFT code for their energies, our DFT code for the band edges and the permittivity, and pydefect 0.10.1 for the correction", "known_error": "Twenty-nine levels of Ti to Cu, nearly all in tetrahedral semiconductors, were 0.2 eV from measured ones on average, but both in gaps of over 3.5 eV were 0.8 too high; formation energies were 0.5 eV off for Schottky and Frenkel pairs, nearly all in halides, and a like calculation of neutral oxygen vacancies was 0.8 eV off. All those tests but the oxygen vacancies' had VASP's energies for the supercells, and not our DFT code's. The cells weren't relaxed again in our DFT code, which would usually change the energies only slightly. A capture's relaxation and emission peak are more sensitive to that."}, "notes": ["An electron that might trap itself beside it wasn't sought. Only the nearest neighbours are listed, so longer bonds may be left out. HSE06 often makes so wide a gap too narrow, by a few tenths of an eV or, in the widest, by over 2 eV, so levels may lie further from one edge or both than is given, and one just inside the true gap may be missed. The edges' error also passes into the formation energies of charged states, and of those with a shallow or localised carrier.", "The remaining notes are on the crystal's structure and ground state.", "The gap in r²SCAN is typically 20 to 30% too narrow, by our tests."], "caution": "Some of these results are doubtful; see the notes after them.", "structure": {"cell": {"a": 18.573, "b": 5.679, "c": 8.019, "beta": 114.62}, "sites": [["Mg", "2a", 0, 0, 0], ["Mg", "2a", 0.1724, 0, 0.4174], ["Mg", "2a", 0.5067, 0, 0.755], ["Al", "2a", 0.0913, 0, 0.7106], ["Al", "2a", 0.3333, 0, 0.3383], ["Al", "2a", 0.4166, 0, 0.0467], ["Al", "2a", 0.588, 0, 0.2076], ["Al", "2a", 0.668, 0, 0.672], ["Al", "2a", 0.752, 0, 0.3736], ["Al", "2a", 0.8396, 0, 0.0851], ["Al", "2a", 0.9195, 0, 0.5448], ["Al", "4b", 0.004, 0.2481, 0.3804], ["Al", "4b", 0.1732, 0.2453, 0.0374], ["Al", "4b", 0.3337, 0.242, 0.7231], ["O", "2a", 0.0773, 0, 0.462], ["O", "2a", 0.0963, 0, 0.953], ["O", "2a", 0.2467, 0, 0.1356], ["O", "2a", 0.2669, 0, 0.6333], ["O", "2a", 0.4134, 0, 0.8079], ["O", "2a", 0.4235, 0, 0.2989], ["O", "2a", 0.5816, 0, 0.4526], ["O", "2a", 0.5979, 0, 0.9872], ["O", "2a", 0.7517, 0, 0.1263], ["O", "2a", 0.7557, 0, 0.6238], ["O", "2a", 0.9064, 0, 0.7604], ["O", "2a", 0.9242, 0, 0.3048], ["O", "4b", 0.0005, 0.2216, 0.608], ["O", "4b", 0.0052, 0.2798, 0.151], ["O", "4b", 0.1614, 0.2519, 0.7937], ["O", "4b", 0.1711, 0.2807, 0.279], ["O", "4b", 0.3358, 0.2706, 0.4615], ["O", "4b", 0.3471, 0.2528, 0.9654]], "relaxed_in": "r²SCAN", "starting_structure": "a calculated one from the Materials Project"}, "values": {"host_band_gap_eV": 6.43, "stable_charges": [1, 0, -1], "further_charges_may_be_stable": true, "transition_levels": [{"charges": "+1/0", "above_valence_band_eV": 1.95, "below_conduction_band_eV": 4.48}, {"charges": "0/-1", "above_valence_band_eV": 5.07, "below_conduction_band_eV": 1.37}], "formation_energy_with_fermi_level_at_valence_band_top_eV": {"+1": -1.47, "0": 0.48, "-1": 5.54, "-2": 12.22}, "formation_energy_with_fermi_level_in_mid_gap_eV": 0.48, "growth_for_these_energies": {"favours_the_defect": "most", "chemical_potentials_from_elements_at_0_K_eV": {"Ni": -1.32, "Mg": -5.14}, "in_equilibrium_with": ["the phases into which the crystal would decompose, in its place", "solid MgAl₂O₄ from the Materials Project", "solid NiAl₂O₄ from OQMD"]}, "unpaired_electrons": {"+1": 3, "0": 2, "-1": 1}, "capture_of_a_carrier": {"charge_before": 1, "captures": "electron", "zero_phonon_line_eV": 4.48, "relaxation_energy_eV": 1.06, "mean_phonon_energy_meV": 89, "huang_rhys_factor": 11.9, "classical_barrier_to_nonradiative_capture_eV": 2.77, "emission_peak_if_radiative_eV": 3.42, "emission_width_at_300_K_eV": 0.75}}, "ground_state": {"method": "r²SCAN", "program": "our DFT code", "energy_above_hull_meV_per_atom": 21, "magnetic_order": "none"}, "notes_on_the_results": {"notes": ["Charges from +2 to −2 were calculated, in a supercell of 82 atoms whose images lie 9.7 Å apart. There, at one mean-value k-point, away from Γ, VASP relaxed 27 defect structures with PBEsol, and then, with r²SCAN, the best at each charge that the defect held. A relaxation stops, often at its first step in the second functional, once it is predicted to gain under 4 meV more in the first or 8 meV in the second, and that gain is counted. One that runs out of steps may have up to 50 meV left. The size correction (after Kumagai and Oba) uses a static permittivity of 8.1 to 8.6 by axis. Of three sites it is on the one that is lowest at a charge of 0, by 0.12 and 0.22 eV in PBEsol. Its other charges were started only there, and on another site its levels may differ.", "Aligned by the mean electrostatic potential, HSE06's valence-band top lies 0.92 eV below r²SCAN's, and its conduction-band bottom 0.12 eV above r²SCAN's, whose gap is 5.40 eV with the supercell's settings. Unless it is said below, a deep level stays put while those edges move, so its depth changes by that edge's shift.", "The formation energies and levels are from single points in our DFT code with r²SCAN, at the same k-point, on the structures that VASP relaxed: the perfect cell's and the defect's at charges of +2, +1, 0, −1 and −2. The elements' energies are our DFT code's too, as the chemical potentials are. The structures, the spins, the orbitals that decide which states count and the relaxation that follows a capture are VASP's. So are r²SCAN's own gap and band edges above.", "At a charge of 0, with two unpaired electrons and 88% of the atoms' spin on one Ni, it has 4 O at 1.89 to 1.95 Å, where Mg had 4 O at 1.88 to 1.94 Å. At a charge of −1, with one unpaired electron and 92% of the atoms' spin on one Ni, it has 3 O at 1.85 to 1.98 Å, where Mg had 4 O at 1.88 to 1.94 Å (of which 1 O is now 2.39 Å away), and lies 0.4 Å off the site. At a charge of +1, with three unpaired electrons and 69% of the atoms' spin on one Ni, it has 4 O at 1.79 to 1.89 Å, where Mg had 4 O at 1.88 to 1.94 Å.", "At a charge of −2 it or the atoms near it can rearrange, but the best such structure that was found misses being stable by 0.25 eV where it comes nearest: it has 3 O at 1.88 to 2.11 Å and 1 Al at 2.22 Å, where Mg had 4 O at 1.88 to 1.94 Å (of which 1 O is now 2.43 Å away), and lies 0.5 Å off the site, and one Al atom has moved 1.1 Å towards the defect's site.", "These energies put the crystal 21 meV per atom above its competing phases of other formulas, which is within the functional's error, so it is taken as level with them, which narrows the chemical potentials' range or fixes them.", "At a charge of +1 the defect can capture an electron from the conduction-band bottom, which frees 4.48 eV. The atoms then move, by 1.3 amu^½ Å in mass-weighted distance, and give 1.06 eV to phonons, so the emission peaks at 3.42 eV. Of that relaxation, 0.46 eV is the correction for the cell's size, mostly for the ions' polarisation beyond it. The motion and its forces are only those within the cell. By the forces that set off that motion, the phonons' mean energy is 89 meV, and so the Huang–Rhys factor is 12. That makes the band 0.72 eV wide at half its height in the cold, and 0.75 eV at 300 K. The two states' parabolas cross 2.8 eV up, which is the classical barrier to capture without light. Any error in HSE06's gap passes into these energies. Stiff modes rule the phonons' mean energy, so the Huang–Rhys factor is a lower bound. This isn't the light of a transition within Ni's own d or f shells, which wasn't calculated. In our tests in GaN, this method's emission peaks were 0.15 to 0.9 eV too low.", "Where Ni has a partly filled d or f shell, its levels are less sure, since r²SCAN misplaces such a shell. At a charge of +2 a state with four unpaired electrons lay lowest in PBEsol, but had some of its charge in a band. So the one that was kept, with no unpaired electrons, may be an excited state, and that charge more stable than it seems.", "With the Fermi level at the valence-band top, the formation energy is −0.31 eV at a charge of +2. By these runs that charge is never stable, and in a larger cell the defect may not keep it.", "O₂ is taken as no richer than at 1000 K and 1 bar, and all else is at 0 K. With the Fermi level less than 1.47 eV above the valence-band top, or less than 0.89 eV below the conduction-band bottom, its energy is below zero, so it would form until it had pushed the Fermi level back."]}, "run_times": {"this_property": ["Our DFT code, r²SCAN single point, 7 runs: from 24 s (82 atoms, 1 k-point) to 1.7 min (82 atoms, 1 k-point, spin-polarised, charged cell) on 4 vCPUs (Intel Xeon), summing to 6.7 min.", "Our DFT code, HSE06 single point (41 atoms, 16 k-points): 83 s on 16 vCPUs (AMD EPYC).", "Our DFT code, r²SCAN single point with band energies (41 atoms, 48 k-points, bands at 4 k-points): 14 s on 16 vCPUs (AMD EPYC).", "Our DFT code, r²SCAN DFPT Γ-point phonons, permittivity and Born charges with their ground state (41 atoms, 24 k-points, further k-points of its own for the field's response): 1.9 min on 16 vCPUs (AMD EPYC).", "pydefect, finite-size charge corrections, 25 runs: 2 s each on 4 vCPUs (AMD EPYC), summing to 50 s.", "Its runs, timed or not, include those on the perfect crystal, and any on an element, but not those behind its hull of competing phases."]}}